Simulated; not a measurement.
{"formula": "C20H32Cl9In3P4", "space_group": "P1", "property": "electric field gradients and quadrupole couplings", "method": {"name": "r²SCAN+rVV10", "program": "dft", "known_error": "In our tests on 74 crystals, 83 quadrupole couplings of various elements lay typically 10% from the measured ones, and within 25% four times in five, though small ones can be far off."}, "notes": ["The gradients are for atoms at rest. Vzz is the tensor's principal value of largest size. A coupling is the size of eQVzz/h, for the isotope's tabulated quadrupole moment Q (Stone, IAEA, INDC(NDS)-0833, 2021). A site's number counts its element's sites in the structure's order.", "Spin–orbit coupling is left out, which can move the gradients at and beside In. In our tests it moved some heavy elements' by next to nothing, and Bi's in Bi₂Se₃ by over half.", "Our tests had no ²H. Where water or a CH₃, NH₃ or NH₄ group turns, a measured coupling is an average, and can be far smaller.", "The remaining notes are on the crystal's structure and ground state.", "The gap in r²SCAN+rVV10 is typically 20 to 30% too narrow, by our tests."], "values": {"sites": {"In1": {"Vzz_1e21_V_per_m2": 2.68, "asymmetry": 0.22, "isotope": "115In", "quadrupole_coupling_size_MHz": 50.0, "highest_NQR_line_MHz": 8.3}, "In2": {"Vzz_1e21_V_per_m2": 13.6, "asymmetry": 0.66, "isotope": "115In", "quadrupole_coupling_size_MHz": 253, "highest_NQR_line_MHz": 40.6}, "In3": {"Vzz_1e21_V_per_m2": 13.2, "asymmetry": 0.78, "isotope": "115In", "quadrupole_coupling_size_MHz": 246, "highest_NQR_line_MHz": 38.9}, "C1": {"Vzz_1e21_V_per_m2": 1.14, "asymmetry": 0.25}, "C2": {"Vzz_1e21_V_per_m2": 1.19, "asymmetry": 0.1}, "C3": {"Vzz_1e21_V_per_m2": 3.25, "asymmetry": 0.13}, "C4": {"Vzz_1e21_V_per_m2": 3.44, "asymmetry": 0.04}, "C5": {"Vzz_1e21_V_per_m2": 3.12, "asymmetry": 0.14}, "C6": {"Vzz_1e21_V_per_m2": 2.05, "asymmetry": 0.58}, "C7": {"Vzz_1e21_V_per_m2": 1.21, "asymmetry": 0.3}, "C8": {"Vzz_1e21_V_per_m2": 1.99, "asymmetry": 0.59}, "C9": {"Vzz_1e21_V_per_m2": 3.12, "asymmetry": 0.15}, "C10": {"Vzz_1e21_V_per_m2": 3.09, "asymmetry": 0.15}, "C11": {"Vzz_1e21_V_per_m2": 1.96, "asymmetry": 0.63}, "C12": {"Vzz_1e21_V_per_m2": 1.21, "asymmetry": 0.23}, "C13": {"Vzz_1e21_V_per_m2": 2.09, "asymmetry": 0.57}, "C14": {"Vzz_1e21_V_per_m2": 2.89, "asymmetry": 0.17}, "C15": {"Vzz_1e21_V_per_m2": 3.43, "asymmetry": 0.04}, "C16": {"Vzz_1e21_V_per_m2": 3.39, "asymmetry": 0.06}, "C17": {"Vzz_1e21_V_per_m2": 1.09, "asymmetry": 0.19}, "C18": {"Vzz_1e21_V_per_m2": 1.23, "asymmetry": 0.05}, "C19": {"Vzz_1e21_V_per_m2": 1.27, "asymmetry": 0.43}, "C20": {"Vzz_1e21_V_per_m2": 1.34, "asymmetry": 0.26}, "P1": {"Vzz_1e21_V_per_m2": -6.9, "asymmetry": 0.32}, "P2": {"Vzz_1e21_V_per_m2": -7.32, "asymmetry": 0.27}, "P3": {"Vzz_1e21_V_per_m2": -7.4, "asymmetry": 0.25}, "P4": {"Vzz_1e21_V_per_m2": -6.91, "asymmetry": 0.32}, "H1": {"Vzz_1e21_V_per_m2": 2.74, "asymmetry": 0.02, "isotope": "2H", "quadrupole_coupling_size_MHz": 0.189, "highest_NQR_line_MHz": 0.143}, "H2": {"Vzz_1e21_V_per_m2": 2.82, "asymmetry": 0.03, "isotope": "2H", "quadrupole_coupling_size_MHz": 0.195, "highest_NQR_line_MHz": 0.147}, "H3": {"Vzz_1e21_V_per_m2": 2.87, "asymmetry": 0.05, "isotope": "2H", "quadrupole_coupling_size_MHz": 0.199, "highest_NQR_line_MHz": 0.151}, "H4": {"Vzz_1e21_V_per_m2": 2.78, "asymmetry": 0.03, "isotope": "2H", "quadrupole_coupling_size_MHz": 0.192, "highest_NQR_line_MHz": 0.145}, "H5": {"Vzz_1e21_V_per_m2": 2.74, "asymmetry": 0.01, "isotope": "2H", "quadrupole_coupling_size_MHz": 0.189, "highest_NQR_line_MHz": 0.142}, "H6": {"Vzz_1e21_V_per_m2": 2.84, "asymmetry": 0.05, "isotope": "2H", "quadrupole_coupling_size_MHz": 0.196, "highest_NQR_line_MHz": 0.149}, "H7": {"Vzz_1e21_V_per_m2": 2.81, "asymmetry": 0.02, "isotope": "2H", "quadrupole_coupling_size_MHz": 0.194, "highest_NQR_line_MHz": 0.147}, "H8": {"Vzz_1e21_V_per_m2": 2.77, "asymmetry": 0.01, "isotope": "2H", "quadrupole_coupling_size_MHz": 0.191, "highest_NQR_line_MHz": 0.144}, "H9": {"Vzz_1e21_V_per_m2": 2.78, "asymmetry": 0.08, "isotope": "2H", "quadrupole_coupling_size_MHz": 0.192, "highest_NQR_line_MHz": 0.148}, "H10": {"Vzz_1e21_V_per_m2": 2.81, "asymmetry": 0.03, "isotope": "2H", "quadrupole_coupling_size_MHz": 0.194, "highest_NQR_line_MHz": 0.147}, "H11": {"Vzz_1e21_V_per_m2": 2.8, "asymmetry": 0.01, "isotope": "2H", "quadrupole_coupling_size_MHz": 0.194, "highest_NQR_line_MHz": 0.146}, "H12": {"Vzz_1e21_V_per_m2": 2.8, "asymmetry": 0.08, "isotope": "2H", "quadrupole_coupling_size_MHz": 0.194, "highest_NQR_line_MHz": 0.149}, "H13": {"Vzz_1e21_V_per_m2": 2.79, "asymmetry": 0.03, "isotope": "2H", "quadrupole_coupling_size_MHz": 0.193, "highest_NQR_line_MHz": 0.146}, "H14": {"Vzz_1e21_V_per_m2": 2.79, "asymmetry": 0.02, "isotope": "2H", "quadrupole_coupling_size_MHz": 0.193, "highest_NQR_line_MHz": 0.146}, "H15": {"Vzz_1e21_V_per_m2": 2.81, "asymmetry": 0.08, "isotope": "2H", "quadrupole_coupling_size_MHz": 0.194, "highest_NQR_line_MHz": 0.15}, "H16": {"Vzz_1e21_V_per_m2": 2.83, "asymmetry": 0.01, "isotope": "2H", "quadrupole_coupling_size_MHz": 0.195, "highest_NQR_line_MHz": 0.147}, "H17": {"Vzz_1e21_V_per_m2": 2.78, "asymmetry": 0.01, "isotope": "2H", "quadrupole_coupling_size_MHz": 0.192, "highest_NQR_line_MHz": 0.145}, "H18": {"Vzz_1e21_V_per_m2": 2.77, "asymmetry": 0.02, "isotope": "2H", "quadrupole_coupling_size_MHz": 0.191, "highest_NQR_line_MHz": 0.144}, "H19": {"Vzz_1e21_V_per_m2": 2.78, "asymmetry": 0.02, "isotope": "2H", "quadrupole_coupling_size_MHz": 0.192, "highest_NQR_line_MHz": 0.145}, "H20": {"Vzz_1e21_V_per_m2": 2.87, "asymmetry": 0.08, "isotope": "2H", "quadrupole_coupling_size_MHz": 0.199, "highest_NQR_line_MHz": 0.153}, "H21": {"Vzz_1e21_V_per_m2": 2.83, "asymmetry": 0.05, "isotope": "2H", "quadrupole_coupling_size_MHz": 0.196, "highest_NQR_line_MHz": 0.149}, "H22": {"Vzz_1e21_V_per_m2": 2.74, "asymmetry": 0.01, "isotope": "2H", "quadrupole_coupling_size_MHz": 0.189, "highest_NQR_line_MHz": 0.143}, "H23": {"Vzz_1e21_V_per_m2": 2.75, "asymmetry": 0.02, "isotope": "2H", "quadrupole_coupling_size_MHz": 0.19, "highest_NQR_line_MHz": 0.143}, "H24": {"Vzz_1e21_V_per_m2": 2.8, "asymmetry": 0.05, "isotope": "2H", "quadrupole_coupling_size_MHz": 0.194, "highest_NQR_line_MHz": 0.148}, "H25": {"Vzz_1e21_V_per_m2": 2.84, "asymmetry": 0.02, "isotope": "2H", "quadrupole_coupling_size_MHz": 0.197, "highest_NQR_line_MHz": 0.148}, "H26": {"Vzz_1e21_V_per_m2": 2.74, "asymmetry": 0.02, "isotope": "2H", "quadrupole_coupling_size_MHz": 0.189, "highest_NQR_line_MHz": 0.143}, "H27": {"Vzz_1e21_V_per_m2": 2.74, "asymmetry": 0.01, "isotope": "2H", "quadrupole_coupling_size_MHz": 0.189, "highest_NQR_line_MHz": 0.143}, "H28": {"Vzz_1e21_V_per_m2": 2.86, "asymmetry": 0.03, "isotope": "2H", "quadrupole_coupling_size_MHz": 0.198, "highest_NQR_line_MHz": 0.149}, "H29": {"Vzz_1e21_V_per_m2": 2.74, "asymmetry": 0.01, "isotope": "2H", "quadrupole_coupling_size_MHz": 0.19, "highest_NQR_line_MHz": 0.143}, "H30": {"Vzz_1e21_V_per_m2": 2.8, "asymmetry": 0.03, "isotope": "2H", "quadrupole_coupling_size_MHz": 0.194, "highest_NQR_line_MHz": 0.147}, "H31": {"Vzz_1e21_V_per_m2": 2.73, "asymmetry": 0.01, "isotope": "2H", "quadrupole_coupling_size_MHz": 0.189, "highest_NQR_line_MHz": 0.142}, "H32": {"Vzz_1e21_V_per_m2": 2.73, "asymmetry": 0.01, "isotope": "2H", "quadrupole_coupling_size_MHz": 0.188, "highest_NQR_line_MHz": 0.142}, "Cl1": {"Vzz_1e21_V_per_m2": 15.0, "asymmetry": 0.08, "Vzz_axis": "along b (towards a neighbouring In)", "isotope": "35Cl", "quadrupole_coupling_size_MHz": 29.6, "highest_NQR_line_MHz": 14.8}, "Cl2": {"Vzz_1e21_V_per_m2": 14.3, "asymmetry": 0.07, "Vzz_axis": "towards a neighbouring In", "isotope": "35Cl", "quadrupole_coupling_size_MHz": 28.2, "highest_NQR_line_MHz": 14.1}, "Cl3": {"Vzz_1e21_V_per_m2": 17.0, "asymmetry": 0.03, "Vzz_axis": "towards a neighbouring In", "isotope": "35Cl", "quadrupole_coupling_size_MHz": 33.7, "highest_NQR_line_MHz": 16.8}, "Cl4": {"Vzz_1e21_V_per_m2": 14.3, "asymmetry": 0.04, "Vzz_axis": "towards a neighbouring In", "isotope": "35Cl", "quadrupole_coupling_size_MHz": 28.3, "highest_NQR_line_MHz": 14.1}, "Cl5": {"Vzz_1e21_V_per_m2": 14.4, "asymmetry": 0.05, "Vzz_axis": "towards a neighbouring In", "isotope": "35Cl", "quadrupole_coupling_size_MHz": 28.5, "highest_NQR_line_MHz": 14.3}, "Cl6": {"Vzz_1e21_V_per_m2": -10.5, "asymmetry": 0.25, "Vzz_axis": "along b", "isotope": "35Cl", "quadrupole_coupling_size_MHz": 20.8, "highest_NQR_line_MHz": 10.5}, "Cl7": {"Vzz_1e21_V_per_m2": 16.6, "asymmetry": 0.07, "Vzz_axis": "towards a neighbouring In", "isotope": "35Cl", "quadrupole_coupling_size_MHz": 32.9, "highest_NQR_line_MHz": 16.4}, "Cl8": {"Vzz_1e21_V_per_m2": 16.5, "asymmetry": 0.04, "Vzz_axis": "towards a neighbouring In", "isotope": "35Cl", "quadrupole_coupling_size_MHz": 32.6, "highest_NQR_line_MHz": 16.3}, "Cl9": {"Vzz_1e21_V_per_m2": -10.6, "asymmetry": 0.28, "Vzz_axis": "along b", "isotope": "35Cl", "quadrupole_coupling_size_MHz": 21.0, "highest_NQR_line_MHz": 10.6}}}, "structure": {"cell": {"a": 8.029, "b": 9.342, "c": 12.77, "alpha": 102.39, "beta": 93.37, "gamma": 93.09}, "sites": [["In", "1a", 0.0053, 0.0007, 0.003], ["In", "1a", 0.0903, 0.482, 0.5936], ["In", "1a", 0.6742, 0.3988, 0.4385], ["C", "1a", 0.1429, 0.5563, 0.8944], ["C", "1a", 0.1432, 0.0798, 0.4893], ["C", "1a", 0.1827, 0.6696, 0.1954], ["C", "1a", 0.2445, 0.7975, 0.2673], ["C", "1a", 0.2607, 0.54, 0.1924], ["C", "1a", 0.2935, 0.2166, 0.7036], ["C", "1a", 0.3234, 0.2236, 0.2418], ["C", "1a", 0.3582, 0.3481, 0.7741], ["C", "1a", 0.3729, 0.0871, 0.7035], ["C", "1a", 0.3844, 0.7954, 0.3358], ["C", "1a", 0.402, 0.536, 0.2608], ["C", "1a", 0.4318, 0.6636, 0.8003], ["C", "1a", 0.4649, 0.666, 0.3338], ["C", "1a", 0.5014, 0.3457, 0.8412], ["C", "1a", 0.5141, 0.0865, 0.7714], ["C", "1a", 0.5788, 0.2161, 0.8402], ["C", "1a", 0.5947, 0.3173, 0.1298], ["C", "1a", 0.6185, 0.8005, 0.5481], ["C", "1a", 0.8159, 0.7528, 0.3605], ["C", "1a", 0.9419, 0.1298, 0.6755], ["P", "1a", 0.1091, 0.2093, 0.6122], ["P", "1a", 0.2638, 0.5213, 0.7776], ["P", "1a", 0.4947, 0.3613, 0.2554], ["P", "1a", 0.6502, 0.6721, 0.4242], ["H", "1a", 0.0389, 0.0825, 0.4309], ["H", "1a", 0.0445, 0.469, 0.8867], ["H", "1a", 0.0734, 0.6713, 0.1416], ["H", "1a", 0.0864, 0.6606, 0.8977], ["H", "1a", 0.1497, 0.9685, 0.5022], ["H", "1a", 0.1829, 0.8984, 0.2692], ["H", "1a", 0.2226, 0.562, 0.9676], ["H", "1a", 0.2596, 0.1151, 0.4593], ["H", "1a", 0.2095, 0.4407, 0.1366], ["H", "1a", 0.2416, 0.2226, 0.1704], ["H", "1a", 0.2522, 0.2469, 0.3128], ["H", "1a", 0.3231, -0.0148, 0.6505], ["H", "1a", 0.3757, 0.1167, 0.2338], ["H", "1a", 0.3774, 0.766, 0.7935], ["H", "1a", 0.4326, 0.8963, 0.3908], ["H", "1a", 0.495, 0.6795, 0.8803], ["H", "1a", 0.5215, 0.635, 0.7396], ["H", "1a", 0.504, 0.7643, 0.5796], ["H", "1a", 0.5025, 0.3104, 0.0622], ["H", "1a", 0.5542, 0.4465, 0.8944], ["H", "1a", 0.5747, -0.0145, 0.7711], ["H", "1a", 0.6099, 0.9119, 0.5355], ["H", "1a", 0.6484, 0.2111, 0.1238], ["H", "1a", 0.6899, 0.2164, 0.8927], ["H", "1a", 0.6951, 0.3997, 0.1277], ["H", "1a", 0.725, 0.7985, 0.605], ["H", "1a", 0.7849, 0.8618, 0.3506], ["H", "1a", 0.8298, 0.6831, 0.2817], ["H", "1a", 0.8253, 0.1243, 0.6261], ["H", "1a", 0.929, 0.1993, 0.7545], ["H", "1a", 0.9328, 0.7593, 0.4098], ["H", "1a", 0.9715, 0.0202, 0.685], ["Cl", "1a", 0.0032, 0.2528, 0.992], ["Cl", "1a", 0.1088, 0.741, 0.5871], ["Cl", "1a", 0.2877, 0.9392, 0.0036], ["Cl", "1a", 0.3828, 0.4389, 0.5174], ["Cl", "1a", 0.6562, 0.1392, 0.4429], ["Cl", "1a", 0.7865, 0.4786, 0.642], ["Cl", "1a", 0.8468, 0.8507, 0.8531], ["Cl", "1a", 0.8867, 0.9811, 0.1656], ["Cl", "1a", 0.9774, 0.4028, 0.3901]], "relaxed_in": "r²SCAN+rVV10", "starting_structure": "a measured one from the Crystallography Open Database"}, "ground_state": {"method": "r²SCAN+rVV10", "program": "dft", "energy_above_hull_meV_per_atom": 64, "magnetic_order": "none"}, "notes_on_the_results": {"notes": ["By Löwdin's projections, Cl3's p orbital along the axis of Vzz holds 1.65 electrons, and the two across it 1.93 each on average; Cl7's p orbital along the axis of Vzz holds 1.65 electrons, and the two across it 1.93 each on average; Cl8's p orbital along the axis of Vzz holds 1.65 electrons, and the two across it 1.93 each on average. These counts move charge from anions to cations, so they compare only between sites with like neighbours, and to about 0.03 electron. In our tests such counts followed large changes of a gradient, but not always those of about 10%."]}, "run_times": {"this_property": ["r²SCAN+rVV10 single point with electric field gradients (68 atoms, 48 k-points): 70 s on 16 vCPUs (AMD EPYC).", "r²SCAN+rVV10 single point (68 atoms, 48 k-points): 91 s on 16 vCPUs (AMD EPYC).", "Together these used 43 vCPU-minutes."]}}